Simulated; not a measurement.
{"formula": "CsTa3O6(SeO3)2", "space_group": "P-3m1", "property": "dielectric response", "method": {"name": "r²SCAN perturbation theory, at 0 K", "program": "dft", "known_error": "In our tests against measurements, in r²SCAN, electronic permittivities under 5, in transition metals' compounds, were typically 10% off (4 crystals), and static ones over 40 were from 6 to 130% too high, the largest worst (8, mostly measured at room temperature)."}, "notes": ["The indices and the reflectance, at normal incidence, hold well below the gap and above the vibrations, and the polarisability is by Clausius and Mossotti's relation. A single permittivity is a mean over directions, and the single index and the reflectance follow from the mean electronic permittivity. The principal indices are listed lowest first, and the birefringence is their spread.", "Tensors have x along a and y in the plane of a and b, and a Born tensor is that of the atom at its site's listed position, with a row for each direction of the field. An element's sites are numbered in the structure's order.", "The listed frequencies are harmonic, at Γ and transverse, with each degenerate set given once, and a negative one is imaginary. Stability away from Γ wasn't calculated.", "The values leave out spin–orbit coupling.", "The remaining notes are on the crystal's structure and ground state.", "In a wide-gap oxide of Ti, V, Nb, Ta, Mo or W, the gap in r²SCAN is typically 0 to 15% below the measured edge of absorption, by our tests."], "caution": "Some of these results are doubtful; see the notes after them.", "values": {"static_permittivity": 43.5, "electronic_permittivity": 3.83, "ionic_permittivity": 39.7, "refractive_index": 1.96, "principal_refractive_indices": [1.725, 2.065, 2.065], "birefringence": 0.34, "reflectance_below_the_gap": 0.105, "electronic_polarisability_Å3_per_formula_unit": 33.0, "static_permittivity_tensor": [[61.1, 0, 0], [0, 61.1, 0], [0, 0, 8.46]], "electronic_permittivity_tensor": [[4.26, 0, 0], [0, 4.26, 0], [0, 0, 2.98]], "born_charges_e": [{"site": "Cs", "mean": 1.44, "tensor": [[1.28, 0, 0], [0, 1.28, 0], [0, 0, 1.78]]}, {"site": "Ta1", "mean": 8.21, "tensor": [[9.41, 0, 0], [0, 9.41, 0], [0, 0, 5.81]]}, {"site": "Ta2", "mean": 7.04, "tensor": [[8.33, 0, 0], [0, 8.33, 0], [0, 0, 4.44]]}, {"site": "Se", "mean": 2.93, "tensor": [[3.78, 0, 0], [0, 3.78, 0], [0, 0, 1.23]]}, {"site": "O1", "mean": -2.92, "tensor": [[-4.46, 1.72, 2.26], [1.72, -2.47, -1.31], [1.22, -0.7, -1.83]]}, {"site": "O2", "mean": -2.01, "tensor": [[-3.0, 1.11, -0.04], [1.11, -1.71, 0.02], [0.35, -0.2, -1.32]]}], "infrared_active_frequencies_cm-1": [52, 60, 114, 127, 152, 225, 249, 262, 338, 357, 424, 541, 609, 663, 783, 934], "permittivity_that_each_adds": [0.0, 1.0, 27.8, 6.38, 0.29, 1.05, 0.0, 0.47, 0.01, 0.25, 0.05, 0.18, 2.1, 0.0, 0.0, 0.1], "other_optical_frequencies_cm-1": [-21, 77, 94, 113, 125, 184, 193, 203, 213, 271, 387, 401, 426, 588, 632, 673, 787, 1038], "highest_polar_longitudinal_frequency_cm-1": 985}, "structure": {"cell": {"a": 5.549, "c": 10.662}, "sites": [["Cs", "1a", 0, 0, 0], ["Ta", "1b", 0, 0, 0.5], ["Ta", "2d", "1/3", "2/3", 0.3016], ["Se", "2d", "1/3", "2/3", 0.7501], ["O", "6i", 0.1658, 0.8342, 0.3918], ["O", "6i", 0.4925, 0.5075, 0.8233]], "relaxed_in": "r²SCAN", "starting_structure": "a measured one from the Crystallography Open Database"}, "ground_state": {"method": "r²SCAN", "program": "dft", "energy_above_hull_meV_per_atom": 0, "magnetic_order": "none"}, "notes_on_the_results": {"notes": ["The k-mesh may be coarse for the vibrations. It wasn't refined further, since a small error in their forces would change the static permittivity by under 4%.", "Of the 39.7 that the ions add to the mean permittivity, 27.8 comes from the vibration at 114 cm⁻¹ (kinetic energy 43% Ta, 42% O and 15% Se) and 6.38 from that at 127 cm⁻¹ (67% O and 32% Se).", "The lowest optical vibration's kinetic energy is 100% O, and the highest one's 98% O.", "The lowest frequency is too near zero to tell whether the crystal would distort, since for such a vibration a real one under 32 cm⁻¹ can't be told from an imaginary one.", "By site, the lowest vibration's kinetic energy is 76% O1 and 24% O2.", "The structure's symmetry forbids piezoelectricity."]}, "run_times": {"this_property": ["r²SCAN DFPT Γ-point phonons, permittivity and Born charges with their ground state (18 atoms, 48 k-points, further k-points of its own for the field's response): 40 s on 16 vCPUs (AMD EPYC)."]}}